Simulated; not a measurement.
{"formula": "Ni2IrGe", "space_group": "P4/mmm", "property": "magnetocrystalline anisotropy and orbital moments", "method": {"name": "r²SCAN with spin–orbit coupling, in the projected form, by second variation, summed by tetrahedra, without the spins' canting", "program": "dft", "known_error": "On 20 ferromagnetic metals in our tests, given their measured structures and orders, it had the measured easy direction for 16 and the anisotropy constant within a factor of two for 10, but another order can reverse its sign. r²SCAN has no unique form for spins that can tilt. On 60 random magnets with small cells, in the DFT code but with smearing, older PAW data and coarser k-meshes, the spin–orbit part in its multicollinear form, which we trust less, differed from the projected form's by a median of 21%, and had the other sign for 6."}, "notes": ["The anisotropy field is 2K/M, the magnetic hardness is √(K/μ₀M²), and the bound on the energy product is for a coercivity as large as that field.", "With so heavy an element, second variation can be a third off a self-consistent result.", "The anisotropy is for 0 K, and includes the dipolar energy. We haven't tested the orbital moments against measurements."], "caution": "The crystal's structure or ground state is in some doubt; see the notes after the results.", "structure": {"cell": {"a": 3.624, "c": 3.74}, "sites": [["Ni", "2e", 0, 0.5, 0.5], ["Ir", "1a", 0, 0, 0], ["Ge", "1c", 0.5, 0.5, 0]], "relaxed_in": "r²SCAN", "starting_structure": "a calculated one from the Alexandria database"}, "values": {"anisotropy_constant_MJ_per_m3": 3.32, "anisotropy_energy_meV_per_magnetic_atom": 0.51, "easy_axis": "c", "direction_is_clear_of_the_k_point_error": true, "anisotropy_field_T": 40, "magnetic_hardness_parameter": 9.79, "bound_on_the_energy_product_kJ_per_m3": 9, "spin_magnetisation_T": 0.21, "orbital_moments_μB": {"spins along c": {"Ni": 0.026, "Ir": 0.011}, "spins along [110]": {"Ni": 0.009, "Ir": 0.027}}}, "ground_state": {"method": "r²SCAN", "program": "dft", "energy_above_hull_meV_per_atom": 42, "magnetic_order": "ferromagnetic"}, "notes_on_the_results": {"notes": ["Spin–orbit coupling is added to the collinear state by second variation. In r²SCAN the spin moments within atomic spheres are Ni 0.46, Ir 0.10 μB.", "The easy axis is c. Spins at right angles to it, along [110], cost 0.51 meV per magnetic atom more, so K = 3.32 MJ/m³, to within about 0.17 from the k-points and how they are summed.", "In meV per magnetic atom, the energy along [110] less that along c is made of +0.56 from spin–orbit coupling in second variation with smearing, −0.05 from removing the smearing and +0.00 from the dipolar fields between the atoms (without a sample's shape). Half the change in each element's spin–orbit energy is Ni +0.05, Ir +0.53, Ge −0.01. That splits what two elements cause together equally between them, and would add up to the first part if second order were exact.", "Orbital moments are means over a site's atoms, projected on orthogonalised (Löwdin) atomic orbitals, in second variation, and positive where parallel to the atom's spin.", "The dipolar part is summed over the spin density of the run without spin–orbit coupling. It leaves out each atom's field on itself, taking an atom to be all the points that lie nearest to it.", "In its projected form, r²SCAN sees the spin density only along the direction that is being tested, so a tilt of the spins away from that direction has no exchange field. Symmetry lets the spins cant when they lie along some of these directions. The projected form leaves out the energy of that canting, which can exceed the whole anisotropy, and reverse its sign.", "The finest k-mesh has 23,328 points. The directions' energies are summed on it by tetrahedra, which have no smearing but converge more slowly with the k-mesh. The density, the spin and orbital moments and the elements' shares have a Gaussian smearing of 0.1 eV. The PAW data and the cutoff, of 627 eV, are the defaults of the DFT code.", "The remaining notes are on the crystal's structure and ground state.", "DFT often gives a metal weak moments that the real one lacks, so this one's may not be real."]}, "run_times": {"this_property": ["r²SCAN single point (4 atoms, 864 k-points, spin-polarised): 33 s on 4 vCPUs (Intel Xeon).", "NumPy and SciPy, dipolar sum over the spin density: 4 s on 4 vCPUs (Intel Xeon).", "r²SCAN single point with force-theorem magnetic anisotropy, continued from the converged state, 2 runs (4 atoms, 864 k-points, spin-polarised): 4.9 min (6,912-point k-mesh for the non-self-consistent bands) and 9.4 min (23,328-point k-mesh for the non-self-consistent bands) on 4 vCPUs (Intel Xeon).", "Together these used 60 vCPU-minutes."]}}